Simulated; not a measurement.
{"material": "Pm-3n V₃Si(110) on Pmmn Cu₃Al(100)", "family": "joints between two conductors", "design": {"substrate": "Cu3Al", "film": "V3Si", "fit": 1}, "method": "One abrupt interface between two stoichiometric slabs in vacuum, at 0 K, with the film strained to the substrate. Indices are on the axes of each space group's standard setting. Each crystal was relaxed beforehand in r²SCAN+rVV10 in VASP. The learned potential PET-MAD ranked its faces and endings, and with D3 chose the arrangement, and but for magnetic metals and some other magnets set the film's thinning and inner displacements and each slab's far face, which DFT holds as they are. r²SCAN+rVV10 in our DFT code (PAW, 480 eV, dipole correction) relaxed up to 6 Å on each side of the interface, and the same atoms of each slab alone, for up to three pairs of endings. The values are those of the pair with the highest work of separation less the cost of its two cuts, which is the potential's less what the bare slabs gain in DFT.", "check_against_measurements": {"summary": "The works were compared with published values for 30 pairs. The 6 pairs of solid elements, whose values rest on estimated surface energies, were 0.27 J/m² off (root mean square), but the 24 of a metal on a carbide, nitride or boride, mostly measured as liquid drops and then raised by 28% (the median by which the solid metals' calculated surface energies exceed their liquids' measured surface tensions), were 1.3 J/m² too high on average, and their differences hardly beat predicting none (1.15 against 1.26 J/m²). The work functions of 41 faces, nearly all of elements, were 0.31 eV off, and 0.11 eV too low on average. Works between other compounds, and the distance, are unchecked. About a fifth of the library was added after this comparison: most of its magnets, ordered alloys and semimetals, every crystal of over 24 atoms, and those with Pr, Nd or a noble gas.", "properties": {"work of separation": {"bar": "missed, with an error in a change of 1.18 J/m², against a bar of 0.45 and 1.44 for predicting no change", "least_change_taken_as_resolved": "1.45 J/m²"}, "contact potential": {"bar": "missed, with an error in a change of 0.41 eV, against a bar of 0.30 and 0.82 for predicting no change", "least_change_taken_as_resolved": "0.45 eV"}}}, "warnings": ["V₃Si is taken to have no magnetic order, and so has no spin here, whether or not r²SCAN would give it a moment.", "Nothing tests how far the two crystals would react in time, or whether this interface could be grown. Other faces, endings or oxygen contents can give very different values."], "caution": "Some of these results are doubtful; see the notes after them.", "substrate": {"formula": "Cu3Al", "space_group": "Pmmn", "lattice_lengths_A": [4.175, 5.096, 4.498], "face": "(100)", "cells_in_the_ending": 1, "outer_planes_before_relaxing": "Cu₃Al, Cu₃Al at 2.1 Å", "on_the_relaxed_bare_face": "each element's outermost atom lies at a depth of 0.0 Å for Al and 0.1 Å for Cu", "bare_work_function_eV": 4.94}, "film": {"formula": "V3Si", "space_group": "Pm-3n", "lattice_lengths_A": [4.673, 4.673, 4.673], "face": "(110)", "cells_in_the_ending": 1, "outer_planes_before_relaxing": "V₂, V₂ at 0.8 Å, V₂ at 1.7 Å, Si₂ at 2.5 Å", "on_the_relaxed_bare_face": "each element's outermost atom lies at a depth of 0.0 Å for V and 2.4 Å for Si", "note": "The lattice lengths are the unstrained crystal's, and the bare levels the strained film's.", "bare_work_function_eV": 3.84}, "fit": "3 cells of V₃Si(110) on 4 of Cu₃Al(100), with [001] along [001], in 91.7 Å² and 192 atoms; the film is strained by +2.8% and −3.8% in the plane and +0.6% along its normal", "values": {"work_of_separation_J_per_m2": 3.76, "shortest_distance_across_A": 2.42, "contact_potential_eV": -1.1}, "standard_errors": {}, "definitions": {"work_of_separation_J_per_m2": "The energy to part the interface into two relaxed slabs, with the film still strained.", "shortest_distance_across_A": "The shortest distance between an atom of the substrate and one of the film.", "contact_potential_eV": "The film's work function less the substrate's, on the bare faces that join."}, "search": ["the learned potential PET-MAD, with D3's dispersion, relaxed 30 placings of 3 pairs of endings, and has a work of separation of 4.31 J/m² for this one", "Cu₃Al ends, before relaxing and in one cell of its face, in Cu₃Al, Cu₃Al at 2.1 Å", "V₃Si ends, before relaxing and in one cell of its face, in V₂, V₂ at 0.8 Å, V₂ at 1.7 Å, Si₂ at 2.5 Å"], "other_endings": ["in the same DFT with V₃Si ending in Si, V₂ at 0.8 Å, V₂ at 1.7 Å, V₂ at 2.5 Å (the cut goes through a plane of Si₂, and leaves it partly filled, with Si), which ranks 0.40 J/m² behind: contact potential −0.25 eV and work of separation 3.37 J/m², with a bare work function of 4.69 eV for V₃Si and Si–Cu nearest across (its joined cell's furthest atom, of Cu, moved 1.93 Å; less sure, for a rearranged joined cell)", "in the same DFT with V₃Si ending in Si₂, V₂ at 0.8 Å, V₂ at 1.7 Å, V₂ at 2.5 Å, which ranks 0.75 J/m² behind: contact potential −0.01 eV and work of separation 3.05 J/m², with a bare work function of 4.93 eV for V₃Si and Si–Cu nearest across (its joined cell's furthest atom, of Cu, moved 0.55 Å)"], "bonding": "shortest distance across 2.42 Å (V–Cu, the film's atom first); contacts within 1.17 times their covalent radii and 0.7 Å of both atoms' shortest: V–Cu 50.2 per nm² at 2.42–3.16 Å, V–Al 17.4 per nm² at 2.50–2.94 Å", "structure": {"cell_A": [[4.498, 0.0, 0.0], [0.0, 20.384, 0.0], [0.0, 0.0, 38.4]], "symbols": "Cu Cu Cu Al Cu Cu Cu Al Cu Cu Cu Al Cu Cu Cu Al Cu Cu Cu Al Cu Cu Cu Al Cu Cu Cu Al Cu Cu Cu Al Cu Cu Cu Al Cu Cu Cu Al Cu Cu Cu Al Cu Cu Cu Al Cu Cu Cu Al Cu Cu Cu Al Cu Cu Cu Al Cu Cu Cu Al Cu Cu Cu Al Cu Cu Cu Al Cu Cu Cu Al Cu Cu Cu Al Cu Cu Cu Al Cu Cu Cu Al Cu Cu Cu Al Cu Cu Cu Al Si Si V V V V V V Si Si V V V V V V Si Si V V V V V V Si Si V V V V V V Si Si V V V V V V Si Si V V V V V V Si Si V V V V V V Si Si V V V V V V Si Si V V V V V V Si Si V V V V V V Si Si V V V V V V Si Si V V V V V V", "substrate_atoms": 96, "positions_from_the_learned_potential_A": [[3.75, 20.38, 7.13], [1.5, 3.82, 7.13], [1.51, 1.27, 7.13], [3.76, 2.55, 7.04], [0.72, 2.55, 9.21], [2.98, 3.81, 9.2], [2.98, 1.28, 9.21], [0.73, 20.38, 9.2], [3.75, 20.38, 11.27], [1.5, 3.82, 11.28], [1.5, 1.27, 11.28], [3.74, 2.55, 11.28], [0.77, 2.51, 13.33], [2.97, 3.85, 13.33], [2.98, 1.21, 13.31], [0.78, 20.35, 13.37], [3.85, 20.29, 15.38], [1.44, 3.94, 15.29], [1.48, 1.18, 15.53], [3.69, 2.46, 15.22], [0.04, 3.35, 17.18], [3.02, 4.67, 18.49], [2.3, 2.76, 17.19], [0.69, 1.27, 18.25], [3.75, 5.09, 7.13], [1.5, 8.92, 7.13], [1.51, 6.37, 7.13], [3.76, 7.64, 7.04], [0.72, 7.64, 9.21], [2.98, 8.91, 9.2], [2.98, 6.38, 9.21], [0.73, 5.1, 9.2], [3.75, 5.1, 11.27], [1.5, 8.92, 11.28], [1.5, 6.37, 11.28], [3.74, 7.64, 11.28], [0.68, 7.62, 13.29], [2.96, 8.87, 13.25], [2.95, 6.35, 13.38], [0.69, 5.12, 13.33], [3.66, 5.14, 15.63], [1.4, 8.93, 15.16], [1.51, 6.47, 15.41], [3.75, 7.69, 15.46], [0.78, 8.05, 18.35], [2.57, 9.31, 17.12], [2.97, 6.92, 17.65], [0.75, 5.69, 17.6], [3.75, 10.19, 7.13], [1.5, 14.01, 7.13], [1.51, 11.46, 7.13], [3.76, 12.74, 7.04], [0.72, 12.74, 9.21], [2.98, 14.0, 9.2], [2.98, 11.48, 9.21], [0.73, 10.19, 9.2], [3.75, 10.19, 11.27], [1.5, 14.02, 11.28], [1.5, 11.46, 11.28], [3.74, 12.74, 11.28], [0.72, 12.82, 13.39], [2.98, 14.09, 13.44], [2.95, 11.57, 13.29], [0.75, 10.27, 13.24], [3.66, 10.2, 15.1], [1.54, 14.02, 15.57], [1.55, 11.46, 15.42], [3.79, 12.7, 15.5], [0.78, 12.5, 17.6], [2.97, 13.76, 17.6], [3.06, 11.41, 18.31], [0.31, 10.11, 17.08], [3.75, 15.29, 7.13], [1.5, 19.11, 7.13], [1.51, 16.56, 7.13], [3.76, 17.83, 7.04], [0.72, 17.83, 9.21], [2.98, 19.1, 9.2], [2.98, 16.57, 9.21], [0.73, 15.29, 9.2], [3.75, 15.29, 11.27], [1.5, 19.11, 11.28], [1.5, 16.56, 11.28], [3.74, 17.84, 11.28], [0.73, 17.82, 13.43], [3.02, 19.06, 13.35], [2.96, 16.59, 13.65], [0.73, 15.34, 13.51], [3.83, 15.27, 15.74], [1.71, 19.0, 15.45], [1.69, 16.57, 16.29], [3.94, 17.77, 15.77], [0.57, 19.37, 17.49], [2.86, 0.25, 17.57], [2.85, 18.23, 18.05], [0.7, 14.92, 17.98], [3.0, 11.54, 31.36], [0.75, 7.97, 31.36], [0.75, 5.47, 30.78], [3.0, 7.26, 30.77], [4.12, 9.75, 29.92], [1.88, 9.76, 29.92], [0.75, 7.1, 29.04], [3.0, 5.62, 29.04], [3.0, 8.08, 28.26], [0.75, 11.43, 28.27], [0.75, 8.93, 27.43], [3.0, 10.58, 27.43], [4.13, 6.36, 26.6], [1.88, 6.36, 26.6], [0.75, 10.58, 25.8], [3.0, 8.93, 25.8], [3.0, 11.45, 24.95], [0.75, 8.06, 24.95], [0.75, 5.54, 24.17], [3.01, 7.18, 24.17], [4.14, 9.78, 23.34], [1.89, 9.77, 23.34], [0.77, 7.2, 22.51], [3.01, 5.53, 22.51], [3.02, 8.04, 21.75], [0.77, 11.51, 21.72], [0.79, 8.99, 20.88], [3.04, 10.54, 20.86], [4.14, 6.35, 20.13], [1.88, 6.36, 20.12], [0.88, 10.69, 19.41], [3.07, 8.8, 19.4], [3.0, 4.75, 31.36], [0.75, 1.18, 31.36], [0.75, 19.06, 30.78], [3.0, 0.46, 30.77], [4.12, 2.96, 29.92], [1.88, 2.96, 29.92], [0.75, 0.31, 29.04], [3.0, 19.2, 29.04], [3.0, 1.28, 28.26], [0.75, 4.64, 28.27], [0.75, 2.13, 27.43], [3.0, 3.79, 27.43], [4.13, 19.95, 26.6], [1.88, 19.95, 26.6], [0.75, 3.79, 25.8], [3.0, 2.13, 25.8], [3.0, 4.66, 24.95], [0.75, 1.26, 24.95], [0.75, 19.09, 24.1], [3.0, 0.36, 24.14], [4.12, 2.94, 23.35], [1.89, 2.94, 23.35], [0.74, 0.34, 22.48], [2.97, 19.07, 22.44], [2.99, 1.19, 21.72], [0.76, 4.67, 21.76], [0.75, 2.14, 20.86], [3.02, 3.71, 20.93], [4.04, 19.91, 19.98], [1.84, 19.94, 20.04], [0.81, 3.83, 19.42], [3.01, 2.05, 19.4], [3.0, 18.34, 31.36], [0.75, 14.77, 31.36], [0.75, 12.26, 30.78], [3.0, 14.05, 30.77], [4.12, 16.55, 29.92], [1.88, 16.55, 29.92], [0.75, 13.89, 29.04], [3.0, 12.41, 29.04], [3.0, 14.87, 28.26], [0.75, 18.23, 28.27], [0.75, 15.72, 27.43], [3.0, 17.38, 27.43], [4.13, 13.15, 26.6], [1.88, 13.15, 26.6], [0.75, 17.38, 25.8], [3.0, 15.72, 25.8], [3.0, 18.25, 24.95], [0.75, 14.85, 24.95], [0.76, 12.35, 24.14], [3.0, 14.0, 24.1], [4.12, 16.55, 23.26], [1.86, 16.55, 23.27], [0.75, 14.03, 22.44], [3.01, 12.36, 22.47], [2.99, 14.88, 21.58], [0.72, 18.22, 21.58], [0.73, 15.77, 20.62], [2.96, 17.35, 20.66], [4.15, 13.16, 20.01], [1.86, 13.19, 20.01], [0.66, 17.46, 19.06], [2.94, 15.75, 19.09]], "relaxed_positions_A": [[3.75, 20.38, 7.13], [1.5, 3.82, 7.13], [1.51, 1.27, 7.13], [3.76, 2.55, 7.04], [0.72, 2.55, 9.21], [2.98, 3.81, 9.2], [2.98, 1.28, 9.21], [0.73, 20.38, 9.2], [3.75, 20.38, 11.27], [1.5, 3.82, 11.28], [1.5, 1.27, 11.28], [3.74, 2.55, 11.28], [0.8, 2.51, 13.33], [2.99, 3.84, 13.33], [2.99, 1.22, 13.32], [0.78, 20.35, 13.37], [3.87, 20.26, 15.41], [1.5, 3.92, 15.33], [1.53, 1.12, 15.54], [3.74, 2.45, 15.23], [0.07, 3.4, 17.21], [2.96, 4.62, 18.52], [2.33, 2.69, 17.22], [0.63, 1.27, 18.26], [3.75, 5.09, 7.13], [1.5, 8.92, 7.13], [1.51, 6.37, 7.13], [3.76, 7.64, 7.04], [0.72, 7.64, 9.21], [2.98, 8.91, 9.2], [2.98, 6.38, 9.21], [0.73, 5.1, 9.2], [3.75, 5.1, 11.27], [1.5, 8.92, 11.28], [1.5, 6.37, 11.28], [3.74, 7.64, 11.28], [0.71, 7.63, 13.3], [2.97, 8.88, 13.26], [2.96, 6.35, 13.39], [0.7, 5.11, 13.35], [3.72, 5.14, 15.6], [1.42, 8.95, 15.18], [1.55, 6.46, 15.43], [3.78, 7.69, 15.48], [0.74, 8.06, 18.41], [2.6, 9.26, 17.16], [2.95, 6.89, 17.68], [0.73, 5.72, 17.62], [3.75, 10.19, 7.13], [1.5, 14.01, 7.13], [1.51, 11.46, 7.13], [3.76, 12.74, 7.04], [0.72, 12.74, 9.21], [2.98, 14.0, 9.2], [2.98, 11.48, 9.21], [0.73, 10.19, 9.2], [3.75, 10.19, 11.27], [1.5, 14.02, 11.28], [1.5, 11.46, 11.28], [3.74, 12.74, 11.28], [0.73, 12.83, 13.39], [2.97, 14.11, 13.46], [2.95, 11.58, 13.31], [0.75, 10.27, 13.25], [3.66, 10.21, 15.12], [1.54, 14.05, 15.62], [1.55, 11.49, 15.45], [3.79, 12.72, 15.52], [0.76, 12.5, 17.65], [2.95, 13.73, 17.66], [3.01, 11.37, 18.37], [0.34, 10.12, 17.12], [3.75, 15.29, 7.13], [1.5, 19.11, 7.13], [1.51, 16.56, 7.13], [3.76, 17.83, 7.04], [0.72, 17.83, 9.21], [2.98, 19.1, 9.2], [2.98, 16.57, 9.21], [0.73, 15.29, 9.2], [3.75, 15.29, 11.27], [1.5, 19.11, 11.28], [1.5, 16.56, 11.28], [3.74, 17.84, 11.28], [0.73, 17.84, 13.42], [3.01, 19.06, 13.36], [2.94, 16.61, 13.67], [0.71, 15.36, 13.54], [3.82, 15.26, 15.79], [1.73, 18.95, 15.49], [1.71, 16.56, 16.44], [3.97, 17.75, 15.82], [0.57, 19.35, 17.54], [2.83, 0.2, 17.61], [2.83, 18.2, 18.12], [0.66, 14.92, 18.03], [2.96, 11.53, 31.48], [0.71, 7.96, 31.48], [0.71, 5.46, 30.9], [2.95, 7.25, 30.89], [4.08, 9.74, 30.03], [1.83, 9.75, 30.04], [0.7, 7.09, 29.16], [2.95, 5.61, 29.16], [2.95, 8.07, 28.38], [0.7, 11.42, 28.38], [0.7, 8.92, 27.55], [2.95, 10.57, 27.55], [4.08, 6.35, 26.72], [1.83, 6.35, 26.72], [0.71, 10.57, 25.92], [2.95, 8.92, 25.92], [2.96, 11.44, 25.07], [0.71, 8.05, 25.07], [0.71, 5.53, 24.26], [2.96, 7.16, 24.26], [4.1, 9.76, 23.45], [1.84, 9.76, 23.44], [0.73, 7.17, 22.62], [2.96, 5.52, 22.61], [2.98, 8.03, 21.86], [0.73, 11.5, 21.83], [0.74, 8.96, 20.94], [3.01, 10.54, 20.92], [4.09, 6.34, 20.17], [1.85, 6.34, 20.17], [0.81, 10.69, 19.51], [3.02, 8.77, 19.49], [2.96, 4.74, 31.48], [0.71, 1.17, 31.48], [0.71, 19.05, 30.9], [2.95, 0.45, 30.89], [4.08, 2.95, 30.03], [1.83, 2.95, 30.04], [0.7, 0.3, 29.16], [2.95, 19.19, 29.16], [2.95, 1.27, 28.38], [0.7, 4.63, 28.38], [0.7, 2.12, 27.55], [2.95, 3.78, 27.55], [4.08, 19.94, 26.72], [1.83, 19.94, 26.72], [0.71, 3.78, 25.92], [2.95, 2.12, 25.92], [2.96, 4.65, 25.07], [0.71, 1.25, 25.07], [0.7, 19.1, 24.19], [2.95, 0.35, 24.23], [4.07, 2.93, 23.45], [1.84, 2.93, 23.45], [0.7, 0.32, 22.57], [2.93, 19.06, 22.54], [2.95, 1.18, 21.82], [0.71, 4.66, 21.86], [0.7, 2.11, 20.89], [2.97, 3.7, 20.97], [4.01, 19.9, 20.04], [1.81, 19.91, 20.09], [0.74, 3.84, 19.5], [2.94, 2.0, 19.48], [2.96, 18.33, 31.48], [0.71, 14.76, 31.48], [0.71, 12.25, 30.9], [2.95, 14.04, 30.89], [4.08, 16.54, 30.03], [1.83, 16.54, 30.04], [0.7, 13.88, 29.16], [2.95, 12.4, 29.16], [2.95, 14.86, 28.38], [0.7, 18.22, 28.38], [0.7, 15.71, 27.55], [2.95, 17.37, 27.55], [4.08, 13.14, 26.72], [1.83, 13.14, 26.72], [0.71, 17.36, 25.92], [2.95, 15.71, 25.92], [2.96, 18.24, 25.07], [0.71, 14.84, 25.07], [0.71, 12.34, 24.23], [2.95, 13.98, 24.2], [4.07, 16.54, 23.37], [1.82, 16.55, 23.38], [0.71, 14.0, 22.55], [2.98, 12.36, 22.58], [2.95, 14.86, 21.71], [0.68, 18.21, 21.7], [0.7, 15.73, 20.69], [2.92, 17.35, 20.72], [4.1, 13.15, 20.08], [1.82, 13.17, 20.08], [0.63, 17.45, 19.15], [2.89, 15.69, 19.23]], "largest_force_eV_per_A": 0.07}, "notes_on_the_results": {"warnings": ["The joined cell has rearranged, moving an atom of Cu in Cu₃Al by 1.7 Å, and another search could end elsewhere."]}, "run_times": ["structure search with the learned potential PET-MAD and D3 (192 atoms): 500 s on 16 vCPUs (AMD EPYC).", "r²SCAN+rVV10 relaxation of a slab in our DFT code, 7 runs (96 to 192 atoms): 186 to 3,156 s each on 16 vCPUs (Intel Xeon).", "r²SCAN+rVV10 single point of a slab in our DFT code, 3 runs (192 atoms): 303 to 335 s each on 60 vCPUs (AMD EPYC, Intel Xeon).", "r²SCAN+rVV10 single point of a slab in our DFT code, 4 runs (96 atoms): 137 to 190 s each on 16 vCPUs (Intel Xeon)."]}